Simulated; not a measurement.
{"formula": "Rb2ThF6", "space_group": "P-62m", "property": "elastic stiffness", "method": {"name": "r²SCAN, from the stresses under strains of about 1% with the atoms relaxed, at 0 K", "program": "dft", "known_error": "In our tests of r²SCAN on semiconductors and insulators without moments, the bulk modulus was typically 6% from the measured one (167 crystals), and the shear modulus 4%, mostly too high (57)."}, "notes": ["The constants are the independent ones, in Voigt's notation, with x along a and y in the plane of a and b.", "The first three moduli are a polycrystal's, as Hill's means of Reuss's and Voigt's bounds, and they give the sound speeds and the Debye temperature. The hydrostatic bulk modulus is a single crystal's, in the limit of zero pressure. The minimum conductivity is Cahill's estimate of what vibrations alone would carry in the same solid fully disordered, at high temperature, and isn't the crystal's.", "An elastically stable crystal can still have unstable vibrations.", "The values leave out spin–orbit coupling.", "The remaining notes are on the crystal's structure and ground state.", "The gap of a halide in r²SCAN is typically 25 to 35% too narrow, by our tests."], "structure": {"cell": {"a": 6.854, "c": 3.837}, "sites": [["Rb", "2c", "1/3", "2/3", 0], ["Th", "1b", 0, 0, 0.5], ["F", "3f", 0.2201, 0, 0], ["F", "3g", 0.6657, 0, 0.5]], "relaxed_in": "r²SCAN", "starting_structure": "a measured one from the Crystallography Open Database"}, "values": {"bulk_modulus_GPa": 47.4, "shear_modulus_GPa": 20.4, "young_modulus_GPa": 53.6, "poisson_ratio": 0.31, "elastically_stable": true, "elastic_constants_GPa": {"C11": 70.7, "C12": 36.4, "C13": 23.3, "C33": 125, "C44": 15.9}, "density_g_per_cm3": 5.5, "hydrostatic_bulk_modulus_GPa": 46.6, "bulk_modulus_bounds_GPa": [46.6, 48.1], "shear_modulus_bounds_GPa": [18.8, 22.0], "universal_anisotropy_index": 0.88, "bulk_over_shear_modulus": 2.32, "young_moduli_along_x_y_z_GPa": [50.9, 50.9, 115], "linear_compressibilities_along_x_y_z_per_TPa": [8.27, 8.27, 4.91], "longitudinal_sound_speed_km_per_s": 3.68, "transverse_sound_speed_km_per_s": 1.93, "mean_sound_speed_km_per_s": 2.16, "debye_temperature_K": 248, "minimum_lattice_thermal_conductivity_W_per_m_K": 0.63}, "ground_state": {"method": "r²SCAN", "program": "dft", "energy_above_hull_meV_per_atom": 0, "magnetic_order": "none"}, "run_times": {"this_property": ["r²SCAN relaxation in a fixed cell for the elastic constants, 3 runs (9 atoms, 200 k-points): from 14 s (2 steps) to 19 s (3 steps) on 4 vCPUs (AMD EPYC), summing to 50 s.", "r²SCAN relaxation in a fixed cell for the elastic constants, 2 runs (9 atoms, 200 k-points, 5 steps): 15 to 18 s each on 16 vCPUs (AMD EPYC).", "Together these used 12 vCPU-minutes."]}}